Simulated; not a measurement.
{"material": "amorphous Mg₀.₆Ga₀.₄O₁.₂ on GaSb", "family": "amorphous insulators on silicon, germanium and other cubic channels", "design": {"channel": "GaSb", "host": "Mg", "guest": "Ga", "share": 0.4, "nitrogen": 0}, "what": "one periodic stack of amorphous Mg₀.₆Ga₀.₄O₁.₂ and GaSb(001), with two interfaces", "formula": "Ga84Mg54O120Sb40", "method": "A stack is periodic, with two abrupt interfaces on GaSb(001), and has no native oxide, interlayer, hydrogen or fixed charge. Both of the channel's faces end in Ga. The insulator has just enough extra anions to take the electrons of the faces' cut bonds. The insulator was melted and quenched between the faces by the learned potential PET-MAD, with every mass set to 25 u, under restraints that keep the channel whole, its back bonds free of anions, the anions apart and the film unpolarised. Then r²SCAN relaxed it for up to about eight steps at one k-point, with the channel's inner planes held, and lined up the two sides by the potentials at their atoms. The insulator's edges are medians over 6 cells of the glass alone, which PET-MAD quenched and r²SCAN relaxed. They are from PBE0 with 1/ε∞ of exact exchange, in one snapshot of PET-MAD's zero-point and 300 K vibrations. The channel's edges are HSE06's at r²SCAN's lattice, with the valence edge raised as spin–orbit coupling raises r²SCAN's. The code is our DFT code, but for the channel's lattice and spin–orbit shift and the glass's ε∞, which are VASP's.", "check_against_measurements": {"summary": "This method failed its check, against internal photoemission from one group on 12 channels and photoemission from seven groups on silicon. Between channels, a change in the insulator's conduction edge over the channel's valence edge was 0.68 eV off (root mean square), where 0.5 was allowed and predicting no change gives 0.70. A change of insulator was 0.69 eV off for electrons, against 0.64, and 0.87 for holes, against 0.92. Without silica, both were about twice as far off as predicting no change. Against internal photoemission, the conduction edges of insulators other than silica lay 0.5 eV too low on silicon, on average, and 0.5 eV too high on germanium. Barriers for holes were 0.7 eV too high on average, and Al₂O₃'s and HfO₂'s on silicon 0.9 to 2.3 eV too high. Nine of the alloy channels weren't compared, SiGe among them. The channel's gap, which the barrier for electrons subtracts, is unchecked, as are the density, the permittivity and the bonds.", "properties": {}}, "caveats": ["The potential feels no long-range field, and it sets where the ions near the interface end up, and so the interface's dipole. Melting eight pairs again in r²SCAN moved their mean barriers by up to 0.7 eV, and the standard errors leave that out.", "A stack has a gap if r²SCAN gives it over 0.3 eV at its one k-point. The others are averaged in, and the mean is unsound if they are the majority.", "By our own rule, a cell is partly crystallised if its cations' strongest Bragg peak is over half a perfect crystal's. Glassy ones have 0.15 to 0.4 of it, and some lie between.", "The hybrid's gaps of these glasses can miss those of real films by about 2 eV either way. Silica's is 9.9 eV against a measured 8.9 (Afanas'ev and Stesmans, 2000)."], "this_stack": {"electron_barrier_ev": 1.621, "hole_barrier_ev": 3.177, "r2scan_gap_at_one_k_point_ev": 1.106}, "mean_of_all_stacks": {"electron_barrier_ev": 0.905, "hole_barrier_ev": 3.893, "percent_with_a_gap": 100.0}, "partly_crystallised": false, "strongest_bragg_peak_of_the_cations": 0.242, "mean_atom_of_the_channel_faces": {"bonds_to_insulator_anions": 2.0, "bonds_to_insulator_cations": 0.188, "bonds_along_the_face": 0.0, "share_with_under_four_bonds": 0.0}, "largest_force_left_ev_angstrom": 0.1, "quench_ps": 14.4, "structure_from_learned_potential": {"lattice_angstrom": [[12.272, 0.0, 0.0], [0.0, 12.272, 0.0], [0.0, 0.0, 35.131]], "sites_fractional": [["Ga", 0.9855, 0.9716, 0.4324], ["Ga", 0.2862, 0.2741, 0.4415], ["Ga", 0.9752, 0.4618, 0.4384], ["Ga", 0.2745, 0.7537, 0.4423], ["Ga", 0.4631, 0.9633, 0.4316], ["Ga", 0.7585, 0.283, 0.4424], ["Ga", 0.5002, 0.4876, 0.4377], ["Ga", 0.7983, 0.7622, 0.4396], ["Sb", 0.131, 0.3681, 0.3967], ["Sb", 0.3726, 0.125, 0.3926], ["Sb", 0.1352, 0.8665, 0.3922], ["Sb", 0.3776, 0.6199, 0.3955], ["Sb", 0.6269, 0.3734, 0.3919], ["Sb", 0.8671, 0.126, 0.3987], ["Sb", 0.6332, 0.8657, 0.398], ["Sb", 0.8794, 0.613, 0.3935], ["Ga", 0.9996, 0.2449, 0.3522], ["Ga", 0.2481, 0.0003, 0.3486], ["Ga", 0.0015, 0.7465, 0.35], ["Ga", 0.2473, 0.4996, 0.351], ["Ga", 0.5006, 0.2477, 0.349], ["Ga", 0.7477, 0.9997, 0.3517], ["Ga", 0.5027, 0.7483, 0.3514], ["Ga", 0.7488, 0.5001, 0.3487], ["Sb", 0.125, 0.125, 0.3057], ["Sb", 0.375, 0.375, 0.3057], ["Sb", 0.125, 0.625, 0.3057], ["Sb", 0.375, 0.875, 0.3057], ["Sb", 0.625, 0.125, 0.3057], ["Sb", 0.875, 0.375, 0.3057], ["Sb", 0.625, 0.625, 0.3057], ["Sb", 0.875, 0.875, 0.3057], ["Ga", 0.0, 0.0, 0.262], ["Ga", 0.25, 0.25, 0.262], ["Ga", 0.0, 0.5, 0.262], ["Ga", 0.25, 0.75, 0.262], ["Ga", 0.5, 0.0, 0.262], ["Ga", 0.75, 0.25, 0.262], ["Ga", 0.5, 0.5, 0.262], ["Ga", 0.75, 0.75, 0.262], ["Sb", 0.125, 0.375, 0.2183], ["Sb", 0.375, 0.125, 0.2183], ["Sb", 0.125, 0.875, 0.2183], ["Sb", 0.375, 0.625, 0.2183], ["Sb", 0.625, 0.375, 0.2183], ["Sb", 0.875, 0.125, 0.2183], ["Sb", 0.625, 0.875, 0.2183], ["Sb", 0.875, 0.625, 0.2183], ["Ga", 0.0, 0.25, 0.1747], ["Ga", 0.25, 0.0, 0.1747], ["Ga", 0.0, 0.75, 0.1747], ["Ga", 0.25, 0.5, 0.1747], ["Ga", 0.5, 0.25, 0.1747], ["Ga", 0.75, 0.0, 0.1747], ["Ga", 0.5, 0.75, 0.1747], ["Ga", 0.75, 0.5, 0.1747], ["Sb", 0.125, 0.125, 0.131], ["Sb", 0.375, 0.375, 0.131], ["Sb", 0.125, 0.625, 0.131], ["Sb", 0.375, 0.875, 0.131], ["Sb", 0.625, 0.125, 0.131], ["Sb", 0.875, 0.375, 0.131], ["Sb", 0.625, 0.625, 0.131], ["Sb", 0.875, 0.875, 0.131], ["Ga", 0.9959, 0.0009, 0.0853], ["Ga", 0.254, 0.2489, 0.0888], ["Ga", 0.9976, 0.5023, 0.0869], ["Ga", 0.2536, 0.7545, 0.0851], ["Ga", 0.5038, 0.9925, 0.088], ["Ga", 0.75, 0.253, 0.0851], ["Ga", 0.495, 0.5053, 0.0882], ["Ga", 0.7532, 0.7554, 0.0859], ["Sb", 0.1307, 0.3754, 0.047], ["Sb", 0.3826, 0.124, 0.0468], ["Sb", 0.13, 0.8866, 0.0404], ["Sb", 0.3932, 0.6402, 0.0415], ["Sb", 0.6134, 0.3795, 0.0446], ["Sb", 0.8828, 0.1335, 0.0378], ["Sb", 0.6401, 0.892, 0.0403], ["Sb", 0.8868, 0.6394, 0.0414], ["Ga", 0.0414, 0.2388, 0.9978], ["Ga", 0.2297, 0.0506, 0.0005], ["Ga", 0.0533, 0.7276, 0.9961], ["Ga", 0.2516, 0.5114, 0.0085], ["Ga", 0.5176, 0.2241, 0.9993], ["Ga", 0.7275, 0.0546, 0.9914], ["Ga", 0.5547, 0.7379, 0.9964], ["Ga", 0.7328, 0.5253, 0.0081], ["Mg", 0.4401, 0.456, 0.6508], ["O", 0.0978, 0.4471, 0.6226], ["Ga", 0.7426, 0.9013, 0.7464], ["O", 0.6315, 0.1112, 0.5353], ["O", 0.5083, 0.1196, 0.7439], ["Mg", 0.1779, 0.6331, 0.8124], ["O", 0.9227, 0.8406, 0.4514], ["O", 0.226, 0.4644, 0.7547], ["Mg", 0.2925, 0.6829, 0.6004], ["O", 0.3767, 0.0747, 0.8376], ["Mg", 0.7412, 0.0907, 0.8043], ["O", 0.9415, 0.4427, 0.7593], ["O", 0.2964, 0.3662, 0.8902], ["O", 0.8631, 0.4881, 0.6021], ["O", 0.7456, 0.9294, 0.7964], ["Ga", 0.6716, 0.9713, 0.545], ["O", 0.7781, 0.5055, 0.5284], ["Ga", 0.0602, 0.2306, 0.7276], ["O", 0.0846, 0.2676, 0.78], ["O", 0.4128, 0.68, 0.5624], ["O", 0.3683, 0.8647, 0.4592], ["O", 0.3803, 0.9088, 0.6089], ["Mg", 0.0604, 0.4388, 0.8693], ["Mg", 0.9816, 0.771, 0.8202], ["Mg", 0.9259, 0.4493, 0.9428], ["O", 0.7722, 0.7144, 0.4894], ["O", 0.1544, 0.1617, 0.9751], ["Mg", 0.0434, 0.7486, 0.7398], ["O", 0.0593, 0.9831, 0.479], ["O", 0.5576, 0.5366, 0.6213], ["O", 0.5156, 0.3533, 0.7647], ["O", 0.2765, 0.1443, 0.6658], ["Mg", 0.9566, 0.0041, 0.5283], ["O", 0.5976, 0.0456, 0.8279], ["Ga", 0.1794, 0.3757, 0.7936], ["O", 0.9019, 0.1287, 0.8046], ["Mg", 0.1498, 0.2968, 0.5265], ["Ga", 0.3762, 0.7553, 0.792], ["Mg", 0.7072, 0.3221, 0.9485], ["Ga", 0.4653, 0.5494, 0.5797], ["O", 0.8484, 0.2812, 0.5553], ["Mg", 0.3437, 0.2427, 0.855], ["O", 0.915, 0.0665, 0.579], ["O", 0.906, 0.9289, 0.6419], ["Mg", 0.5656, 0.3691, 0.8728], ["O", 0.1428, 0.609, 0.9914], ["Ga", 0.5854, 0.437, 0.8005], ["Ga", 0.3853, 0.3867, 0.5116], ["Mg", 0.0837, 0.4914, 0.7284], ["O", 0.7352, 0.9742, 0.9472], ["Ga", 0.7031, 0.6698, 0.7891], ["O", 0.6254, 0.9254, 0.7152], ["Ga", 0.0565, 0.7444, 0.5724], ["O", 0.5032, 0.0276, 0.9124], ["Mg", 0.0096, 0.1333, 0.8439], ["O", 0.6239, 0.5535, 0.7719], ["O", 0.2914, 0.4691, 0.9605], ["Ga", 0.5517, 0.1631, 0.4949], ["Mg", 0.2575, 0.0227, 0.7086], ["O", 0.6873, 0.3904, 0.8374], ["Mg", 0.7948, 0.5079, 0.655], ["Mg", 0.4388, 0.0225, 0.7862], ["Mg", 0.1961, 0.5886, 0.9386], ["O", 0.0231, 0.878, 0.7789], ["O", 0.8732, 0.3651, 0.4607], ["Mg", 0.3714, 0.4005, 0.7461], ["Mg", 0.3082, 0.6231, 0.7071], ["O", 0.5788, 0.4058, 0.9278], ["Ga", 0.6231, 0.2268, 0.6455], ["O", 0.0929, 0.3481, 0.6972], ["O", 0.4717, 0.3022, 0.6393], ["O", 0.4065, 0.9297, 0.6975], ["O", 0.6529, 0.1847, 0.9772], ["O", 0.6315, 0.7136, 0.832], ["O", 0.6818, 0.5549, 0.6905], ["Ga", 0.9316, 0.5439, 0.7962], ["O", 0.0406, 0.644, 0.7837], ["O", 0.3363, 0.5181, 0.6094], ["O", 0.404, 0.6859, 0.7476], ["O", 0.7461, 0.5694, 0.8954], ["O", 0.4867, 0.4721, 0.8396], ["O", 0.238, 0.7972, 0.8038], ["O", 0.4189, 0.2266, 0.9584], ["Ga", 0.601, 0.2408, 0.7445], ["Mg", 0.7963, 0.0356, 0.6178], ["O", 0.6524, 0.2703, 0.6957], ["Ga", 0.2568, 0.9319, 0.582], ["O", 0.0315, 0.2149, 0.6217], ["Mg", 0.8791, 0.2742, 0.7755], ["O", 0.244, 0.2668, 0.5748], ["Mg", 0.704, 0.2498, 0.5416], ["O", 0.1605, 0.0247, 0.6036], ["Mg", 0.1689, 0.0764, 0.5004], ["Mg", 0.2672, 0.7737, 0.8617], ["Mg", 0.4192, 0.8175, 0.6547], ["Ga", 0.1359, 0.7386, 0.6667], ["Mg", 0.4958, 0.2895, 0.5803], ["Mg", 0.5088, 0.8128, 0.7305], ["Ga", 0.004, 0.4909, 0.5844], ["Ga", 0.6795, 0.5939, 0.5058], ["O", 0.2434, 0.4485, 0.5238], ["O", 0.488, 0.0414, 0.4763], ["O", 0.1786, 0.697, 0.4813], ["O", 0.0304, 0.3742, 0.5517], ["O", 0.0662, 0.775, 0.945], ["O", 0.924, 0.4644, 0.8424], ["Ga", 0.3793, 0.0942, 0.935], ["O", 0.8761, 0.7213, 0.5727], ["Mg", 0.2117, 0.1492, 0.7827], ["Mg", 0.7689, 0.6859, 0.7004], ["O", 0.5245, 0.8143, 0.9504], ["Mg", 0.5454, 0.5752, 0.7212], ["Mg", 0.8106, 0.2417, 0.6904], ["O", 0.3913, 0.3863, 0.4589], ["Ga", 0.018, 0.7048, 0.9], ["Mg", 0.4119, 0.9309, 0.5088], ["O", 0.6393, 0.6611, 0.5523], ["O", 0.8246, 0.3385, 0.9052], ["O", 0.5499, 0.7789, 0.6193], ["Ga", 0.511, 0.0955, 0.8639], ["Ga", 0.2489, 0.0314, 0.8622], ["O", 0.1692, 0.4768, 0.8324], ["O", 0.2154, 0.9081, 0.8848], ["O", 0.239, 0.2184, 0.4874], ["O", 0.9045, 0.7905, 0.8804], ["Mg", 0.1897, 0.1739, 0.6181], ["Ga", 0.6088, 0.9192, 0.9231], ["Mg", 0.7713, 0.5977, 0.5772], ["Ga", 0.0214, 0.3464, 0.6514], ["O", 0.1444, 0.0633, 0.8259], ["O", 0.7708, 0.1758, 0.6411], ["O", 0.5677, 0.5594, 0.4754], ["O", 0.3018, 0.9842, 0.9601], ["O", 0.0242, 0.5037, 0.4858], ["Mg", 0.3999, 0.3764, 0.9342], ["Mg", 0.336, 0.1554, 0.5484], ["O", 0.4846, 0.8624, 0.7869], ["Ga", 0.5229, 0.0257, 0.7033], ["O", 0.9158, 0.2021, 0.7272], ["O", 0.873, 0.3661, 0.6607], ["O", 0.3388, 0.6352, 0.8312], ["Ga", 0.6078, 0.6609, 0.6473], ["Mg", 0.8048, 0.3192, 0.6085], ["O", 0.9977, 0.3031, 0.9518], ["O", 0.7906, 0.4439, 0.9701], ["Ga", 0.9356, 0.2314, 0.9081], ["Ga", 0.9477, 0.8911, 0.6911], ["O", 0.0998, 0.8672, 0.6946], ["Ga", 0.1457, 0.5638, 0.5076], ["O", 0.6491, 0.2915, 0.595], ["Mg", 0.2268, 0.4238, 0.5871], ["O", 0.1055, 0.707, 0.858], ["O", 0.2841, 0.7197, 0.6562], ["Mg", 0.9628, 0.0353, 0.7617], ["O", 0.5047, 0.6115, 0.9067], ["Mg", 0.7606, 0.7197, 0.8672], ["Mg", 0.3268, 0.478, 0.849], ["O", 0.8018, 0.9327, 0.5231], ["O", 0.2864, 0.7186, 0.9241], ["O", 0.7205, 0.2269, 0.7743], ["Ga", 0.538, 0.7637, 0.568], ["O", 0.4382, 0.7989, 0.8679], ["O", 0.4468, 0.2441, 0.5218], ["O", 0.9146, 0.7454, 0.6994], ["O", 0.4923, 0.2369, 0.875], ["O", 0.0572, 0.2723, 0.8789], ["Mg", 0.4963, 0.6419, 0.8502], ["O", 0.0368, 0.5475, 0.9149], ["O", 0.8639, 0.9668, 0.7245], ["O", 0.2001, 0.7937, 0.5743], ["O", 0.5205, 0.7088, 0.6873], ["O", 0.6394, 0.6182, 0.9775], ["O", 0.5388, 0.8912, 0.54], ["Mg", 0.2114, 0.8604, 0.936], ["Mg", 0.8833, 0.7668, 0.6279], ["O", 0.7628, 0.67, 0.6391], ["Ga", 0.626, 0.5525, 0.9286], ["O", 0.6716, 0.9714, 0.5966], ["O", 0.1367, 0.6387, 0.7076], ["Mg", 0.8978, 0.407, 0.5162], ["Ga", 0.4329, 0.7419, 0.9155], ["Mg", 0.5152, 0.994, 0.6042], ["O", 0.9166, 0.0911, 0.8925], ["O", 0.0879, 0.5981, 0.5573], ["O", 0.6666, 0.2574, 0.4834], ["Ga", 0.9743, 0.2092, 0.5687], ["O", 0.4752, 0.4291, 0.5503], ["O", 0.2914, 0.0191, 0.7642], ["O", 0.5363, 0.0935, 0.6557], ["O", 0.8388, 0.6585, 0.8131], ["Mg", 0.0639, 0.8168, 0.4818], ["O", 0.0399, 0.7276, 0.6256], ["Ga", 0.4037, 0.1669, 0.6428], ["Mg", 0.0154, 0.0242, 0.6188], ["O", 0.2976, 0.2853, 0.8028], ["O", 0.4324, 0.1348, 0.5917], ["Mg", 0.1799, 0.2599, 0.9186], ["Mg", 0.8362, 0.9447, 0.8996], ["Ga", 0.8491, 0.7914, 0.5275], ["Mg", 0.1721, 0.9317, 0.7876], ["O", 0.6914, 0.8734, 0.8827], ["O", 0.2755, 0.1423, 0.8991], ["O", 0.1148, 0.093, 0.7342], ["O", 0.7077, 0.7506, 0.7456], ["Mg", 0.6103, 0.8796, 0.8279], ["O", 0.0582, 0.155, 0.5299], ["O", 0.2867, 0.0062, 0.5335], ["Ga", 0.7945, 0.4475, 0.8669], ["O", 0.4106, 0.4935, 0.7029], ["O", 0.0019, 0.8336, 0.5321]]}, "structure_after_r2scan": {"lattice_angstrom": [[12.272, 0.0, 0.0], [0.0, 12.272, 0.0], [0.0, 0.0, 35.131]], "sites_fractional": [["Ga", 0.98, 0.9678, 0.4314], ["Ga", 0.2817, 0.2702, 0.4412], ["Ga", 0.9711, 0.4577, 0.4379], ["Ga", 0.268, 0.751, 0.4415], ["Ga", 0.4588, 0.9608, 0.431], ["Ga", 0.7535, 0.2797, 0.4419], ["Ga", 0.4933, 0.4834, 0.4367], ["Ga", 0.7912, 0.7583, 0.4389], ["Sb", 0.1284, 0.3663, 0.3965], ["Sb", 0.3704, 0.1231, 0.3922], ["Sb", 0.1317, 0.8655, 0.3915], ["Sb", 0.374, 0.6186, 0.395], ["Sb", 0.6241, 0.3727, 0.3915], ["Sb", 0.8639, 0.1235, 0.3988], ["Sb", 0.6301, 0.8646, 0.398], ["Sb", 0.8763, 0.6101, 0.3935], ["Ga", 0.9975, 0.2429, 0.3523], ["Ga", 0.2466, 0.9992, 0.3483], ["Ga", 0.9985, 0.7431, 0.3499], ["Ga", 0.245, 0.498, 0.3508], ["Ga", 0.4993, 0.246, 0.3489], ["Ga", 0.7456, 0.998, 0.3516], ["Ga", 0.5014, 0.7469, 0.3514], ["Ga", 0.7471, 0.4987, 0.3483], ["Sb", 0.125, 0.125, 0.3057], ["Sb", 0.375, 0.375, 0.3057], ["Sb", 0.125, 0.625, 0.3057], ["Sb", 0.375, 0.875, 0.3057], ["Sb", 0.625, 0.125, 0.3057], ["Sb", 0.875, 0.375, 0.3057], ["Sb", 0.625, 0.625, 0.3057], ["Sb", 0.875, 0.875, 0.3057], ["Ga", 0.0, 0.0, 0.262], ["Ga", 0.25, 0.25, 0.262], ["Ga", 0.0, 0.5, 0.262], ["Ga", 0.25, 0.75, 0.262], ["Ga", 0.5, 0.0, 0.262], ["Ga", 0.75, 0.25, 0.262], ["Ga", 0.5, 0.5, 0.262], ["Ga", 0.75, 0.75, 0.262], ["Sb", 0.125, 0.375, 0.2183], ["Sb", 0.375, 0.125, 0.2183], ["Sb", 0.125, 0.875, 0.2183], ["Sb", 0.375, 0.625, 0.2183], ["Sb", 0.625, 0.375, 0.2183], ["Sb", 0.875, 0.125, 0.2183], ["Sb", 0.625, 0.875, 0.2183], ["Sb", 0.875, 0.625, 0.2183], ["Ga", 0.0, 0.25, 0.1747], ["Ga", 0.25, 0.0, 0.1747], ["Ga", 0.0, 0.75, 0.1747], ["Ga", 0.25, 0.5, 0.1747], ["Ga", 0.5, 0.25, 0.1747], ["Ga", 0.75, 0.0, 0.1747], ["Ga", 0.5, 0.75, 0.1747], ["Ga", 0.75, 0.5, 0.1747], ["Sb", 0.125, 0.125, 0.131], ["Sb", 0.375, 0.375, 0.131], ["Sb", 0.125, 0.625, 0.131], ["Sb", 0.375, 0.875, 0.131], ["Sb", 0.625, 0.125, 0.131], ["Sb", 0.875, 0.375, 0.131], ["Sb", 0.625, 0.625, 0.131], ["Sb", 0.875, 0.875, 0.131], ["Ga", 0.993, 0.0024, 0.0849], ["Ga", 0.2519, 0.2508, 0.0888], ["Ga", 0.9956, 0.5037, 0.0868], ["Ga", 0.2519, 0.7564, 0.0852], ["Ga", 0.5018, 0.9937, 0.0876], ["Ga", 0.7483, 0.254, 0.0848], ["Ga", 0.4933, 0.5067, 0.088], ["Ga", 0.7522, 0.7573, 0.0857], ["Sb", 0.1274, 0.3761, 0.0465], ["Sb", 0.3787, 0.1245, 0.0465], ["Sb", 0.1262, 0.8858, 0.0402], ["Sb", 0.3898, 0.6412, 0.0411], ["Sb", 0.6095, 0.3791, 0.0442], ["Sb", 0.8784, 0.1341, 0.037], ["Sb", 0.6369, 0.892, 0.0397], ["Sb", 0.8828, 0.639, 0.0409], ["Ga", 0.0369, 0.2389, 0.9976], ["Ga", 0.2254, 0.0486, 0.0008], ["Ga", 0.0475, 0.7265, 0.9958], ["Ga", 0.2469, 0.5135, 0.0082], ["Ga", 0.5127, 0.2241, 0.9984], ["Ga", 0.7221, 0.0538, 0.9907], ["Ga", 0.55, 0.7382, 0.996], ["Ga", 0.7282, 0.5254, 0.0078], ["Mg", 0.4278, 0.4525, 0.6505], ["O", 0.0869, 0.4413, 0.6216], ["Ga", 0.7304, 0.8991, 0.7457], ["O", 0.6243, 0.1086, 0.5339], ["O", 0.4944, 0.1188, 0.7427], ["Mg", 0.1669, 0.6335, 0.8125], ["O", 0.9162, 0.8368, 0.449], ["O", 0.2139, 0.4611, 0.7536], ["Mg", 0.2813, 0.6798, 0.5995], ["O", 0.3647, 0.0735, 0.8373], ["Mg", 0.7288, 0.089, 0.8036], ["O", 0.9315, 0.443, 0.7584], ["O", 0.2869, 0.3664, 0.8899], ["O", 0.8531, 0.4837, 0.6012], ["O", 0.7343, 0.9277, 0.7957], ["Ga", 0.6618, 0.9679, 0.5436], ["O", 0.7664, 0.4996, 0.5274], ["Ga", 0.0479, 0.228, 0.7274], ["O", 0.0735, 0.2658, 0.7796], ["O", 0.4033, 0.677, 0.5619], ["O", 0.3636, 0.8621, 0.4573], ["O", 0.3703, 0.9056, 0.6073], ["Mg", 0.0503, 0.44, 0.8686], ["Mg", 0.971, 0.7703, 0.8201], ["Mg", 0.9211, 0.4477, 0.943], ["O", 0.7661, 0.7082, 0.4882], ["O", 0.1482, 0.1589, 0.9761], ["Mg", 0.0327, 0.747, 0.7395], ["O", 0.0512, 0.9775, 0.4784], ["O", 0.5459, 0.5334, 0.6212], ["O", 0.5045, 0.3529, 0.7642], ["O", 0.2636, 0.1376, 0.6637], ["Mg", 0.946, 0.9972, 0.5272], ["O", 0.584, 0.0444, 0.8263], ["Ga", 0.1676, 0.3747, 0.7931], ["O", 0.8893, 0.1276, 0.8038], ["Mg", 0.1398, 0.2944, 0.5251], ["Ga", 0.3646, 0.7546, 0.7915], ["Mg", 0.7003, 0.3231, 0.9483], ["Ga", 0.4539, 0.5463, 0.5796], ["O", 0.8382, 0.2763, 0.5546], ["Mg", 0.3336, 0.2427, 0.8547], ["O", 0.9042, 0.0596, 0.5776], ["O", 0.8947, 0.9241, 0.6411], ["Mg", 0.5565, 0.3689, 0.8728], ["O", 0.1362, 0.6082, 0.9909], ["Ga", 0.5749, 0.4355, 0.8003], ["Ga", 0.3775, 0.385, 0.5108], ["Mg", 0.0727, 0.4878, 0.7271], ["O", 0.7269, 0.9744, 0.9464], ["Ga", 0.6905, 0.669, 0.7888], ["O", 0.6135, 0.9246, 0.7145], ["Ga", 0.0462, 0.7402, 0.5718], ["O", 0.4945, 0.0279, 0.9118], ["Mg", 0.9987, 0.1355, 0.8426], ["O", 0.6122, 0.5522, 0.7716], ["O", 0.2846, 0.4696, 0.9602], ["Ga", 0.5438, 0.161, 0.4939], ["Mg", 0.2453, 0.0194, 0.708], ["O", 0.6783, 0.3904, 0.8371], ["Mg", 0.7829, 0.5025, 0.6544], ["Mg", 0.4278, 0.0217, 0.7857], ["Mg", 0.1888, 0.5874, 0.9382], ["O", 0.012, 0.8773, 0.7784], ["O", 0.8687, 0.3614, 0.4596], ["Mg", 0.3604, 0.4005, 0.7461], ["Mg", 0.2972, 0.621, 0.7065], ["O", 0.571, 0.4054, 0.9279], ["Ga", 0.611, 0.2234, 0.6448], ["O", 0.082, 0.3433, 0.6961], ["O", 0.4582, 0.2986, 0.6385], ["O", 0.3943, 0.9268, 0.6966], ["O", 0.6487, 0.185, 0.9768], ["O", 0.6197, 0.7139, 0.8316], ["O", 0.6723, 0.55, 0.6906], ["Ga", 0.9207, 0.544, 0.7955], ["O", 0.0296, 0.6449, 0.7839], ["O", 0.3244, 0.515, 0.6087], ["O", 0.39, 0.6855, 0.7469], ["O", 0.7343, 0.5699, 0.8945], ["O", 0.4763, 0.471, 0.8395], ["O", 0.227, 0.7975, 0.8037], ["O", 0.4123, 0.2258, 0.9579], ["Ga", 0.5879, 0.2394, 0.7436], ["Mg", 0.7844, 0.0309, 0.617], ["O", 0.6398, 0.2675, 0.6948], ["Ga", 0.2467, 0.9282, 0.5805], ["O", 0.0197, 0.21, 0.6202], ["Mg", 0.8652, 0.2727, 0.7747], ["O", 0.2341, 0.2633, 0.5733], ["Mg", 0.6927, 0.2494, 0.5409], ["O", 0.1481, 0.0208, 0.601], ["Mg", 0.1592, 0.073, 0.4994], ["Mg", 0.2575, 0.7742, 0.8619], ["Mg", 0.4082, 0.8154, 0.6536], ["Ga", 0.1252, 0.7364, 0.6662], ["Mg", 0.484, 0.2868, 0.5799], ["Mg", 0.497, 0.8106, 0.7298], ["Ga", 0.994, 0.4862, 0.5835], ["Ga", 0.6695, 0.5905, 0.505], ["O", 0.2348, 0.4451, 0.5222], ["O", 0.4791, 0.0399, 0.4753], ["O", 0.1713, 0.6934, 0.4799], ["O", 0.0204, 0.3717, 0.55], ["O", 0.0568, 0.7756, 0.945], ["O", 0.9143, 0.4651, 0.8418], ["Ga", 0.3708, 0.0942, 0.9346], ["O", 0.866, 0.7165, 0.5724], ["Mg", 0.2011, 0.1486, 0.7822], ["Mg", 0.7576, 0.6814, 0.7005], ["O", 0.5189, 0.8138, 0.95], ["Mg", 0.5357, 0.5713, 0.7205], ["Mg", 0.7981, 0.2374, 0.6898], ["O", 0.3844, 0.3834, 0.4579], ["Ga", 0.009, 0.7053, 0.9], ["Mg", 0.4031, 0.9281, 0.5076], ["O", 0.6316, 0.6596, 0.5512], ["O", 0.8184, 0.34, 0.9051], ["O", 0.5394, 0.7758, 0.6183], ["Ga", 0.4997, 0.0942, 0.863], ["Ga", 0.2372, 0.0319, 0.8624], ["O", 0.1592, 0.4768, 0.8315], ["O", 0.2038, 0.9084, 0.8849], ["O", 0.2302, 0.2144, 0.4863], ["O", 0.8944, 0.7893, 0.88], ["Mg", 0.178, 0.1695, 0.6161], ["Ga", 0.6004, 0.9197, 0.9223], ["Mg", 0.7608, 0.593, 0.5764], ["Ga", 0.0103, 0.3407, 0.6505], ["O", 0.1336, 0.0634, 0.8257], ["O", 0.7587, 0.1712, 0.6403], ["O", 0.5571, 0.5577, 0.4745], ["O", 0.2954, 0.9835, 0.9598], ["O", 0.0166, 0.5024, 0.4849], ["Mg", 0.3912, 0.3765, 0.9341], ["Mg", 0.3268, 0.1529, 0.5465], ["O", 0.4733, 0.8611, 0.7862], ["Ga", 0.5098, 0.0235, 0.7026], ["O", 0.9035, 0.2002, 0.7267], ["O", 0.8621, 0.361, 0.6597], ["O", 0.3289, 0.6348, 0.8308], ["Ga", 0.5968, 0.6585, 0.6465], ["Mg", 0.7946, 0.3132, 0.6078], ["O", 0.9953, 0.3015, 0.9509], ["O", 0.7858, 0.4432, 0.9701], ["Ga", 0.9282, 0.2316, 0.9076], ["Ga", 0.9358, 0.8878, 0.6905], ["O", 0.0884, 0.8648, 0.6939], ["Ga", 0.1378, 0.5609, 0.5071], ["O", 0.6376, 0.2883, 0.5944], ["Mg", 0.2164, 0.4197, 0.5863], ["O", 0.0967, 0.7065, 0.8582], ["O", 0.2731, 0.7173, 0.6553], ["Mg", 0.9503, 0.0325, 0.7611], ["O", 0.4942, 0.6109, 0.907], ["Mg", 0.7497, 0.7198, 0.8666], ["Mg", 0.3165, 0.4773, 0.8484], ["O", 0.7908, 0.9269, 0.5211], ["O", 0.2771, 0.7195, 0.9244], ["O", 0.7076, 0.2246, 0.7732], ["Ga", 0.5288, 0.7609, 0.567], ["O", 0.4277, 0.7988, 0.8681], ["O", 0.4386, 0.2423, 0.5205], ["O", 0.9026, 0.742, 0.6985], ["O", 0.4831, 0.2365, 0.8735], ["O", 0.0478, 0.2729, 0.8773], ["Mg", 0.4859, 0.6415, 0.8504], ["O", 0.0284, 0.5471, 0.9148], ["O", 0.852, 0.9641, 0.7237], ["O", 0.1896, 0.79, 0.5729], ["O", 0.5107, 0.7061, 0.6867], ["O", 0.6338, 0.618, 0.9773], ["O", 0.5305, 0.8861, 0.5377], ["Mg", 0.2022, 0.8609, 0.9362], ["Mg", 0.8728, 0.7612, 0.6277], ["O", 0.7512, 0.665, 0.6383], ["Ga", 0.6164, 0.5527, 0.9286], ["O", 0.6602, 0.9676, 0.5951], ["O", 0.1252, 0.6366, 0.7071], ["Mg", 0.8884, 0.404, 0.5154], ["Ga", 0.4238, 0.7423, 0.9158], ["Mg", 0.5049, 0.9912, 0.6034], ["O", 0.9072, 0.0918, 0.8919], ["O", 0.0786, 0.5943, 0.5566], ["O", 0.6586, 0.2552, 0.4819], ["Ga", 0.9631, 0.2026, 0.5672], ["O", 0.4651, 0.4268, 0.5499], ["O", 0.2803, 0.018, 0.7636], ["O", 0.5239, 0.09, 0.6546], ["O", 0.8268, 0.6576, 0.8123], ["Mg", 0.0552, 0.8113, 0.4809], ["O", 0.0301, 0.7242, 0.6249], ["Ga", 0.3916, 0.1624, 0.6413], ["Mg", 0.0042, 0.0193, 0.6177], ["O", 0.2864, 0.2848, 0.8026], ["O", 0.4218, 0.1316, 0.5901], ["Mg", 0.1698, 0.2611, 0.9178], ["Mg", 0.8272, 0.9444, 0.899], ["Ga", 0.8382, 0.7859, 0.5273], ["Mg", 0.1605, 0.9316, 0.7874], ["O", 0.6821, 0.8743, 0.8817], ["O", 0.2655, 0.1428, 0.8991], ["O", 0.1027, 0.0902, 0.7337], ["O", 0.6953, 0.7486, 0.745], ["Mg", 0.5984, 0.8791, 0.8271], ["O", 0.0476, 0.1522, 0.5281], ["O", 0.2777, 0.0028, 0.532], ["Ga", 0.7856, 0.4483, 0.8666], ["O", 0.3994, 0.4916, 0.7025], ["O", 0.9909, 0.8268, 0.5308]]}, "definitions": "The barrier for holes is the channel's valence edge less the insulator's, and that for electrons is the insulator's conduction edge less the channel's. By our own rule, the glass's valence edge passes over one filled level for every 20 anions, which in oxides usually puts it 0.2 to 0.7 eV under the highest, and with nitrogen can put it further. Its conduction edge passes over up to as many empty levels that are spread over fewer than ten atoms.", "run_times": ["r²SCAN and HSE06 on the channel's crystal in our DFT code (8 atoms): 64 s on 16 vCPUs (AMD EPYC).", "melt, quench and vibrations of the glass with PET-MAD, 6 runs (132 atoms): 2,598 to 3,046 s each on 4 vCPUs (AMD EPYC).", "r²SCAN relaxation of the glass in our DFT code, 6 runs (132 atoms): 172 to 951 s each on 16 vCPUs (AMD EPYC, Intel Xeon).", "levels of the glass in our DFT code, once with HSE06 and twice with dielectric-dependent PBE0, 6 runs (132 atoms): 370 to 1,791 s each on 16 vCPUs (AMD EPYC, Intel Xeon).", "melt and quench of the insulator on the channel with PET-MAD, 10 runs (298 atoms): 902 to 1,756 s each on 16 vCPUs (AMD EPYC, Intel Xeon).", "r²SCAN relaxation of the stack in our DFT code, 10 runs (298 atoms): 430 to 1,107 s each on 16 vCPUs (AMD EPYC, Intel Xeon)."]}